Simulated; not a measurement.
{"formula": "GaTiTaO6", "space_group": "P4_2nm", "property": "Raman spectrum", "method": {"name": "harmonic modes at Γ, from force constants, Born charges and Raman tensors by perturbation theory in r²SCAN, with Placzek's formula for a powder's areas at 532 nm and 300 K, off resonance", "program": "The DFT code, with our own scripts for the modes, their symmetries and their areas", "known_error": "In our tests on 40 insulators, half of 110 measured Raman lines were met within 1.4%, and nine in ten within 7%; none of those crystals had an imaginary mode at Γ."}, "notes": ["Strongest means of largest area. Widths aren't calculated, and a narrow line may stand taller.", "A mode whose frequency is imaginary or zero has no Raman strength.", "Only a few kinds of bond are examined in naming a mode's motion, so it may also stretch others.", "Polar modes are given at their transverse frequencies, with only the Raman area that is scattered within about 15 cm⁻¹ of those. Their longitudinal and oblique waves scatter at other frequencies, and are left out of the lines, the total and the shares.", "A negative frequency is an imaginary one.", "Stability away from Γ wasn't calculated.", "The values leave out spin–orbit coupling.", "The remaining notes are on the crystal's structure and ground state.", "The gap in r²SCAN is typically 20 to 30% too narrow, by our tests."], "caution": "Some of these results are doubtful; see the notes after them.", "structure": {"cell": {"a": 4.624, "c": 8.992}, "sites": [["Ga", "2a", 0, 0, 0], ["Ti", "2a", 0, 0, 0.332], ["Ta", "2a", 0, 0, 0.666], ["O", "4c", 0.1953, 0.1953, 0.1673], ["O", "4c", 0.1955, 0.1955, 0.4982], ["O", "4c", 0.199, 0.199, 0.8321]], "relaxed_in": "r²SCAN", "starting_structure": "a calculated one from the Materials Project"}, "values": {"lines_allowed_by_symmetry": 34, "strongest_line_cm-1": null, "strongest_line_percent_of_area": null, "strongest_line_efficiency_1e-9_per_cm_per_sr": null, "total_efficiency_1e-9_per_cm_per_sr": null, "lines": [{"frequency_cm-1": -25, "symmetry": "E", "area_percent_of_strongest": null, "kinetic_energy_and_motion": "Ta 73%, Ti 27%"}, {"frequency_cm-1": 126, "symmetry": "E", "area_percent_of_strongest": null, "kinetic_energy_and_motion": "Ga 70%, Ti 19%"}, {"frequency_cm-1": 128, "symmetry": "B2", "area_percent_of_strongest": null, "kinetic_energy_and_motion": "Ta 61%, Ga 23%"}, {"frequency_cm-1": 147, "symmetry": "B1", "area_percent_of_strongest": null, "kinetic_energy_and_motion": "O 100%"}, {"frequency_cm-1": 187, "symmetry": "E", "area_percent_of_strongest": null, "kinetic_energy_and_motion": "O 63%, Ta 32%"}, {"frequency_cm-1": 214, "symmetry": "E", "area_percent_of_strongest": null, "kinetic_energy_and_motion": "Ga 74%"}, {"frequency_cm-1": 234, "symmetry": "A1", "area_percent_of_strongest": null, "kinetic_energy_and_motion": "O 67%, Ta 28%"}, {"frequency_cm-1": 252, "symmetry": "B2", "area_percent_of_strongest": null, "kinetic_energy_and_motion": "Ga 52%, Ta 29%"}, {"frequency_cm-1": 255, "symmetry": "E", "area_percent_of_strongest": null, "kinetic_energy_and_motion": "O 82%, Ti 15%"}, {"frequency_cm-1": 280, "symmetry": "E", "area_percent_of_strongest": null, "kinetic_energy_and_motion": "Ti 66%, O 19%"}, {"frequency_cm-1": 282, "symmetry": "A1", "area_percent_of_strongest": null, "kinetic_energy_and_motion": "Ga 68%, Ta 17%"}, {"frequency_cm-1": 308, "symmetry": "E", "area_percent_of_strongest": null, "kinetic_energy_and_motion": "Ti 34%, O 27%, Ga 25%"}, {"frequency_cm-1": 322, "symmetry": "E", "area_percent_of_strongest": null, "kinetic_energy_and_motion": "O 88%"}, {"frequency_cm-1": 342, "symmetry": "B2", "area_percent_of_strongest": null, "kinetic_energy_and_motion": "Ti 57%, O 26%, Ga 16%"}, {"frequency_cm-1": 358, "symmetry": "A1", "area_percent_of_strongest": null, "kinetic_energy_and_motion": "Ti 77%"}, {"frequency_cm-1": 377, "symmetry": "B1", "area_percent_of_strongest": null, "kinetic_energy_and_motion": "O 100%"}, {"frequency_cm-1": 386, "symmetry": "B1", "area_percent_of_strongest": null, "kinetic_energy_and_motion": "O 100%"}, {"frequency_cm-1": 398, "symmetry": "E", "area_percent_of_strongest": null, "kinetic_energy_and_motion": "O 97%; stretches Ti–O"}, {"frequency_cm-1": 404, "symmetry": "E", "area_percent_of_strongest": null, "kinetic_energy_and_motion": "O 100%; stretches Ga–O"}, {"frequency_cm-1": 448, "symmetry": "B2", "area_percent_of_strongest": null, "kinetic_energy_and_motion": "O 97%; stretches Ga–O and Ti–O"}, {"frequency_cm-1": 465, "symmetry": "E", "area_percent_of_strongest": null, "kinetic_energy_and_motion": "O 99%"}, {"frequency_cm-1": 494, "symmetry": "E", "area_percent_of_strongest": null, "kinetic_energy_and_motion": "O 99%"}, {"frequency_cm-1": 496, "symmetry": "A1", "area_percent_of_strongest": null, "kinetic_energy_and_motion": "O 100%; stretches Ga–O"}, {"frequency_cm-1": 518, "symmetry": "E", "area_percent_of_strongest": null, "kinetic_energy_and_motion": "O 86%"}, {"frequency_cm-1": 538, "symmetry": "B2", "area_percent_of_strongest": null, "kinetic_energy_and_motion": "O 94%; stretches Ga–O and Ti–O"}, {"frequency_cm-1": 550, "symmetry": "A1", "area_percent_of_strongest": null, "kinetic_energy_and_motion": "O 99%; stretches Ti–O and Ga–O"}, {"frequency_cm-1": 587, "symmetry": "E", "area_percent_of_strongest": null, "kinetic_energy_and_motion": "O 98%"}, {"frequency_cm-1": 629, "symmetry": "B2", "area_percent_of_strongest": null, "kinetic_energy_and_motion": "O 99%"}, {"frequency_cm-1": 640, "symmetry": "A1", "area_percent_of_strongest": null, "kinetic_energy_and_motion": "O 100%"}, {"frequency_cm-1": 690, "symmetry": "B2", "area_percent_of_strongest": null, "kinetic_energy_and_motion": "O 84%; stretches Ti–O"}, {"frequency_cm-1": 694, "symmetry": "A1", "area_percent_of_strongest": null, "kinetic_energy_and_motion": "O 100%; stretches Ga–O"}, {"frequency_cm-1": 717, "symmetry": "B2", "area_percent_of_strongest": null, "kinetic_energy_and_motion": "O 86%"}, {"frequency_cm-1": 813, "symmetry": "A1", "area_percent_of_strongest": null, "kinetic_energy_and_motion": "O 100%"}, {"frequency_cm-1": 848, "symmetry": "B2", "area_percent_of_strongest": null, "kinetic_energy_and_motion": "O 98%"}], "optical_modes_by_where_symmetry_allows_them": {"Raman": "3B1 + 9B2", "Raman and infrared": "8A1 + 14E", "neither Raman nor infrared": "3A2"}, "mean_electronic_permittivity": 5.48}, "ground_state": {"method": "r²SCAN", "program": "dft", "energy_above_hull_meV_per_atom": 24, "magnetic_order": "none"}, "notes_on_the_results": {"notes": ["By the unsettled areas, the line of largest area above 50 cm⁻¹, at 404 cm⁻¹ and of symmetry E, has an efficiency of 193 × 10⁻⁹ per cm and steradian, and 18% of the area of all the transverse lines above 50 cm⁻¹. Together, they have 1077 × 10⁻⁹ per cm and steradian.", "The line at 640 cm⁻¹ is 96% as strong as the strongest, so a small error could make them change places.", "No strongest line or area counts as a value, since the structure is unstable as calculated.", "For the three strongest lines by the unsettled areas, the sites with at least 15% of the kinetic energy are: O3 (61%) and O1 (24%) in the E line at 404 cm⁻¹; O1 (52%) and O3 (37%) in the A1 line at 640 cm⁻¹; O2 (72%) and O3 (22%) in the A1 line at 694 cm⁻¹. An element's sites are numbered in the structure's order.", "With a least direct gap of only 2.32 eV in r²SCAN, the Raman strengths are rough, and in our test a gap of 1.2 eV gave ZnO the wrong strongest line. They grow fast as a gap narrows, so any error in the gap shows in them, and a laser of 2.33 eV that is near the real gap, or above it, gives other strengths, by resonance.", "An imaginary frequency means that in r²SCAN the crystal would distort along that vibration. Moving the atoms along the vibration at 25i cm⁻¹ would lower the space group to Cm or Pc, or further, depending on how its components are combined."]}, "run_times": {"this_property": ["r²SCAN DFPT Γ-point phonons, permittivity and Born charges with their ground state (18 atoms, 72 k-points, further k-points of its own for the field's response): 1.8 min on 4 vCPUs (Intel Xeon 6975P-C).", "r²SCAN DFPT Γ-point phonons with their ground state (18 atoms, 294 k-points): 92 s on 16 vCPUs (AMD EPYC).", "r²SCAN DFPT Raman tensors and χ⁽²⁾ with their ground state (18 atoms, 75 k-points, further k-points of its own for the field's response): 3.0 min on 16 vCPUs (Intel Xeon).", "Together these used 80 vCPU-minutes."]}}